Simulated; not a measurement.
{"formula": "Ni6ZnB2", "space_group": "Immm", "property": "optical response and colour of a metal", "method": {"name": "r²SCAN", "program": "dft", "known_error": "In our tests on 21 metals, its reflectance near 633 nm missed the measured one by 4 percentage points in the median, but by 19 to 28 in copper, TiN and AuAl₂, and in an earlier test by 38 in VN."}, "notes": ["The spectrum is that of independent particles, without local fields or spin–orbit coupling. The free electrons' damping isn't calculated, but taken as 0.1 eV. The transitions between bands are smeared by 0.1 eV, and their lifetimes, which would smooth peaks and dips, are left out.", "A reflectance is a flat surface's at normal incidence, and the colour is that of its mirror reflection in daylight. They and ε are means over polarisations. The film is free-standing and has that mean ε, and the sunlight is AM1.5G. The sphere is far smaller than the wavelength, and a value for a range is a mean over photon energy.", "The lowest plasmon is taken as the first energy at which ε₁ rises through zero with an ε₂ under 2, or under 5 if that zero is sharp. The strongest peak of energy loss can lie far higher. Over 8 eV ε₁ often grazes zero, so the plasmon can be many eV wide, and another zero could have counted. Its energy hasn't been tested against measurement."], "structure": {"cell": {"a": 6.635, "b": 6.911, "c": 7.483}, "sites": [["Ni", "8l", 0, 0.2141, 0.241], ["Ni", "8m", 0.3034, 0, 0.3224], ["Ni", "8n", 0.2942, 0.1914, 0], ["Zn", "2a", 0, 0, 0], ["Zn", "2c", 0.5, 0.5, 0], ["B", "4g", 0, 0.3501, 0], ["B", "4j", 0.5, 0, 0.1207]], "relaxed_in": "r²SCAN", "starting_structure": "a calculated one from the Alexandria database"}, "values": {"unscreened_plasma_energy_of_free_electrons_eV": 2.77, "least_unscreened_plasma_energy_over_polarisations_eV": 2.42, "polarisation_of_plasmon_and_onset": "along a", "lowest_plasmon_eV": 19.51, "interband_onset_eV": null, "reflectance_percent": {"450 nm": 56, "550 nm": 61, "633 nm": 61, "650 nm": 62}, "permittivity_at_633_nm": {"ε1": -6.4, "ε2": 21}, "interband_ε2": {"0.5 eV": 125, "0.75 eV": 69, "1 eV": 50, "1.25 eV": 40, "1.5 eV": 29, "2 eV": 21, "3 eV": 10, "5 eV": 6.9}, "plasmonic_quality_−ε1/ε2_at_633_nm": 0.3, "colour_CIELAB": {"L*": 82, "a*": -2, "b*": 4, "C*": 4}, "sunlight_absorbed_by_an_opaque_piece_percent": 35, "daylight_through_a_10_nm_film_percent": 22, "width_of_hyperbolic_range_eV": 0.0, "absorption_of_a_small_sphere_in_water_um2_per_um3": {"400 to 700 nm": 18, "700 to 1350 nm": 4.2}, "mean_interband_ε2_from_800_to_2500_nm": 58}, "ground_state": {"method": "r²SCAN", "program": "dft", "energy_above_hull_meV_per_atom": 59, "magnetic_order": "none"}, "notes_on_the_results": {"notes": ["The free electrons' plasma energy is 2.77 eV (3.1 along a, 2.7 along b and 2.4 along c). The plasmon is given for light polarised along a, where the crystal conducts best. That polarisation's ε₁ first rises through zero at 8.24 eV, but with an ε₂ of 3.9 that is too damped to count as a plasmon. With such a loss a zero counts only if its width is under a fifth of its energy, and this one's width is more than that energy. The lowest zero that is sharp, or has little loss, is the plasmon at 19.51 eV.", "For light polarised along a, the ε₂ of the transitions between bands is already over 1 at 0.3 eV, the lowest energy that is looked at, so no onset is given. A clear window, in which it stays under 1 just above the plasmon, is looked for only where the plasmon lies under 5 eV.", "At 633 nm, depending on the polarisation, it reflects 59% along a, 60% along b and 63% along c, a contrast of 4 points.", "The absorption of a small sphere of it in water has no strong, clear peak between 0.5 and 5 eV, but rises to 62 μm² per μm³ by 5 eV. The sphere's plasmon needs ε₁ near −3.5 and a small ε₂.", "From 3.84 eV to 5.98 eV, ε₁ is negative for one polarisation and positive for another, and that is the widest of several such stretches. But to count as hyperbolic it has to be larger in size than ε₂ in both, and no such range is 0.05 eV wide. Within that stretch it comes nearest at 5.68 eV, where ε is −1.1 + 7.0i along a, 1.1 + 6.7i along b and −1.4 + 6.2i along c."]}, "run_times": {"this_property": ["r²SCAN single point with independent-particle optics (18 atoms, 7×7×7 k-mesh, 248 bands, k·p interpolation between the k-points): 2.2 min on 16 vCPUs (Intel Xeon)."]}}